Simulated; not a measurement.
{"formula": "Sc2ZrCo2", "space_group": "C2/c", "property": "Bader charges", "method": {"name": "r²SCAN, with Bader's analysis of the density", "program": "our DFT code", "known_error": "In our tests on over 100 crystals, our DFT code's and VASP's mean charges of an element differed by 0.01 e in the median, and by about 0.3 e at most, in perchlorates, where our DFT code's match a calculation with all the electrons."}, "notes": ["A Bader charge is not an oxidation state: in a salt it's usually smaller, and in an alloy it also counts how the atoms share the space.", "Our own script averages the atoms' charges, and gives any maximum of the density on a bond between two like atoms of a non-metal or metalloid to those atoms.", "Electrons between the atoms, as in an electride, count as an atom's unless the density has a maximum there.", "The remaining notes are on the crystal's structure and ground state.", "r²SCAN puts the magnetic metals Cr, Fe and Co too low in energy beside many of their compounds, so one that has been made can seem unstable, most of all where that element is among its competing phases."], "caution": "The crystal's structure or ground state is in some doubt; see the notes after the results.", "values": {"mean_charges_e": {"Sc": 1.45, "Zr": 0.7, "Co": -1.8}, "mean_basin_volumes_Å3": {"Sc": 12.2, "Zr": 19.0, "Co": 22.7}}, "structure": {"cell": {"a": 9.501, "b": 5.261, "c": 7.332, "beta": 103.76}, "sites": [["Sc", "8f", 0.1498, 0.1439, 0.1493], ["Zr", "4e", 0, 0.6319, 0.25], ["Co", "8f", 0.1456, 0.3431, 0.4981]], "relaxed_in": "r²SCAN", "starting_structure": "a calculated one from the Alexandria database"}, "ground_state": {"method": "r²SCAN", "program": "our DFT code", "energy_above_hull_meV_per_atom": 151, "magnetic_order": "antiferromagnetic", "kind_of_order_is_decided_in_this_method": false}, "notes_on_the_results": {"notes": ["The remaining notes are on the crystal's structure and ground state.", "The magnetic order is undecided, since the lowest states are too close to rank with confidence. DFT often gives a metal weak moments that the real one lacks, so this one's may not be real."]}, "run_times": {"this_property": ["Our DFT code, r²SCAN single point with Bader charges (10 atoms, 480 k-points, spin-polarised): 1.8 min on 16 vCPUs (AMD EPYC)."]}}